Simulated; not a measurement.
{"formula": "GaAl2P3", "space_group": "Cc", "property": "point defect", "of": {"defect": "Co on Ga's site"}, "method": {"name": "r²SCAN supercell at one k-point, searched from several starting structures in PBEsol, corrected for its size, and set against HSE06's band edges", "program": "VASP 6.6.1, with our DFT code for the band edges and the permittivity, and pydefect 0.10.1 for the correction", "known_error": "Twenty-nine levels of Ti to Cu, nearly all in tetrahedral semiconductors, were 0.2 eV from measured ones on average, but both in gaps of over 3.5 eV were 0.8 too high; formation energies were 0.5 eV off for Schottky and Frenkel pairs, nearly all in halides, and a like calculation of neutral oxygen vacancies was 0.8 eV off."}, "notes": ["Where Co has a partly filled d or f shell, its levels are less sure, since r²SCAN misplaces such a shell.", "An electron that might trap itself beside it wasn't sought. Only the nearest neighbours are listed, so longer bonds may be left out.", "The remaining notes are on the crystal's structure and ground state.", "The gap in r²SCAN is typically 20 to 30% too narrow, by our tests."], "caution": "Some of these results are doubtful; see the notes after them.", "structure": {"cell": {"a": 6.702, "b": 11.606, "c": 6.701, "beta": 109.48}, "sites": [["Ga", "4a", 0, 0.083, 0], ["Al", "4a", 0.0002, 0.2499, 0.5001], ["Al", "4a", 0.4996, 0.0834, 0.5], ["P", "4a", 0.3749, 0.4168, 0.1252], ["P", "4a", 0.3752, 0.2503, 0.6251], ["P", "4a", 0.3749, 0.0834, 0.125]], "relaxed_in": "r²SCAN", "starting_structure": "a calculated one from the Alexandria database"}, "values": {"host_band_gap_eV": 2.29, "stable_charges": [1, -1], "further_charges_may_be_stable": true, "transition_levels": [{"charges": "+1/-1", "above_valence_band_eV": 0.57, "below_conduction_band_eV": 1.72}], "formation_energy_with_fermi_level_at_valence_band_top_eV": {"+2": 1.78, "+1": 1.58, "0": 2.19, "-1": 2.73, "-2": 5.15}, "formation_energy_with_fermi_level_in_mid_gap_eV": 1.59, "growth_for_these_energies": {"favours_the_defect": "most", "chemical_potentials_from_elements_at_0_K_eV": {"Co": -0.3, "Ga": -0.34}, "in_equilibrium_with": ["solid GaP from the Materials Project", "solid CoP from the Materials Project"]}, "unpaired_electrons": {"+1": 1, "-1": 3}, "capture_of_a_carrier": {"charge_before": 0, "captures": "electron", "zero_phonon_line_eV": 1.75, "relaxation_energy_eV": 0.12, "mean_phonon_energy_meV": null, "huang_rhys_factor": null, "classical_barrier_to_nonradiative_capture_eV": null, "emission_peak_if_radiative_eV": 1.62, "emission_width_at_300_K_eV": 0.19}}, "ground_state": {"method": "r²SCAN", "program": "our DFT code", "energy_above_hull_meV_per_atom": 3, "magnetic_order": "none"}, "notes_on_the_results": {"notes": ["Charges from +2 to −4 were calculated, in a supercell of 48 atoms whose images lie 10.2 Å apart. There, at one mean-value k-point, away from Γ, VASP relaxed 36 defect structures with PBEsol, and then, with r²SCAN, the best at each charge that the defect held. A relaxation stops, often at its first step in the second functional, once it is predicted to gain under 4 meV more in the first or 8 meV in the second, and that gain is counted. One that runs out of steps may have up to 50 meV left. The size correction (after Kumagai and Oba) uses a static permittivity of 10.1.", "Aligned by the mean electrostatic potential, HSE06's valence-band top lies 0.30 eV below r²SCAN's, and its conduction-band bottom 0.07 eV above r²SCAN's, whose gap is 1.93 eV with the supercell's settings. Unless it is said below, a deep level stays put while those edges move, so its depth changes by that edge's shift.", "The level (+1/−1) takes more than one electron at once, but there the charge 0 lies 0.03 eV higher, so near that a negative U isn't shown.", "At a charge of −1, with three unpaired electrons and 90% of the atoms' spin on one Co, it has 4 P at 2.31 Å, where Ga had 4 P at 2.37 Å. At a charge of +1, with one unpaired electron and 83% of the atoms' spin on one Co, it has 4 P at 2.21 Å, where Ga had 4 P at 2.37 Å.", "These energies put the crystal 3 meV per atom above its competing phases of other formulas, which is within the functional's error, so it is taken as level with them, which narrows the chemical potentials' range or fixes them.", "At a charge of 0 the defect can capture an electron from the conduction-band bottom, which frees 1.75 eV. The atoms then move, by 0.9 amu^½ Å in mass-weighted distance, and give 0.12 eV to phonons, so the emission peaks at 1.62 eV. Of that relaxation, 0.05 eV is the correction for the cell's size, mostly for the ions' polarisation beyond it. The motion and its forces are only those within the cell. They relax too little within the cell for the phonons' energy to be told from noise, but by a classical estimate the band is 0.19 eV wide at half its height at 300 K. As it came, that energy is 44 meV, for a Huang–Rhys factor of 2.8, which is only for information. The two states' parabolas cross 5.4 eV up, which is the classical barrier to capture without light. Any error in HSE06's gap passes into these energies. This capture is at the level (0/−1), 0.55 eV above the valence-band top and 1.75 eV below the conduction-band bottom. That isn't among the levels above, since the state at a charge of 0 misses being stable by 0.03 eV where it comes nearest. In that state, with four unpaired electrons and 78% of the atoms' spin on one Co, it has 4 P at 2.31 Å, where Ga had 4 P at 2.37 Å. This isn't the light of a transition within Co's own d or f shells, which wasn't calculated. With so little relaxation the barrier can't be told from noise either. In our tests in GaN, this method's emission peaks were 0.15 to 0.9 eV too low.", "With the Fermi level at the valence-band top, the formation energy is 8.54 eV at a charge of −3 and 12.40 eV at −4. By these runs those charges are never stable, and in a larger cell the defect may not keep them."]}, "run_times": {"this_property": ["Our DFT code, r²SCAN single point (12 atoms, 36 k-points): 8 s on 4 vCPUs (AMD EPYC).", "Our DFT code, HSE06 single point with band energies (12 atoms, 36 k-points, bands at 2 k-points): 63 s on 16 vCPUs (AMD EPYC).", "Our DFT code, r²SCAN single point with band energies (12 atoms, 84 k-points, bands at 4 k-points): 11 s on 4 vCPUs (AMD EPYC).", "Our DFT code, r²SCAN DFPT Γ-point phonons, permittivity and Born charges with their ground state (12 atoms, 4×4×4 k-mesh, 6×6×6 k-mesh for the density and further k-points of its own for the field's response): 83 s on 16 vCPUs (AMD EPYC).", "pydefect, finite-size charge corrections, 42 runs: 2 to 3 s each on 4 vCPUs, summing to 98 s.", "Its runs, timed or not, include those on the perfect crystal, and any on an element, but not those behind its hull of competing phases."]}}